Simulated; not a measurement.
{"material": "amorphous Ta₀.₇Si₀.₃O₂.₃₅ on monolayer MoS₂", "family": "amorphous insulators on monolayer channels", "design": {"channel": "MoS2", "host": "Ta", "guest": "Si", "share": 0.3, "nitrogen": 0}, "what": "one periodic stack of amorphous Ta₀.₇Si₀.₃O₂.₃₅ and monolayer MoS₂, with two interfaces", "formula": "Mo12Ta24H8O84S24Si10", "method": "A stack is periodic, with one perfect trigonal prismatic sheet of 12 formula units between the two faces of a film of the insulator. The film was melted and quenched alone by the learned potential PET-MAD, with every mass set to 25 u, and four hydrogens on each face, which extra anions balance (two H₂O in an oxide). Restraints kept it within 21 Å, the anions apart, and each hydrogen on an anion near its face. That potential, with D3's dispersion, laid the sheet on the film and set the stack's height. Then r²SCAN+rVV10 relaxed its atoms for up to about eight steps at Γ, and r²SCAN at one other k-point lined up the sheet and the film's middle by the potentials at their atoms. The insulator's edges are medians over 6 cells of the glass alone, which PET-MAD quenched and r²SCAN relaxed. They are from PBE0 with 1/ε∞ of exact exchange, in one snapshot of PET-MAD's zero-point and 300 K vibrations. The sheet is cut from the 2H crystal, as r²SCAN+rVV10 relaxes that. Its edges are the free sheet's in HSE06, each moved as spin–orbit coupling moves r²SCAN's. The code is our DFT code, but for the crystal, the spin–orbit shifts and the glass's ε∞, which are VASP's.", "check_against_measurements": {"summary": "This method failed its check, against 20 barriers for holes by photoemission on MoS₂ and WS₂ of one or more layers. A change of insulator was 1.31 eV off (root mean square), where 0.5 was allowed and predicting no change gives 1.28. The values were 1.0 eV off, and the worst, one each of TiO₂ and ZnO, 2.5 eV. Three changes of channel on silica were 0.95 eV off, against 0.57. Six conduction edges by internal photoemission were from 0.4 eV too low to 1.4 eV too high. These figures are from before hydrogen was tethered to the anions in the melt. The channel's gap, which the barrier for electrons subtracts, is unchecked, as are the density, the permittivity and the bonds.", "properties": {}}, "caveats": ["The barriers rest on the dipoles of the film's faces, which the potential and the assumed amount of hydrogen set, and the standard errors leave that out. The potential feels no long-range field, and nothing keeps a film unpolarised. So a stack's barriers are for the film's middle, between faces whose own can differ by 2 eV. An insulator that is grown on a sheet may meet it quite differently, and its screening of the sheet's gap isn't included.", "A stack has a gap if r²SCAN gives it over 0.3 eV at its one k-point. The others are averaged in, and the mean is unsound if they are the majority.", "By our own rule, a cell is partly crystallised if its cations' strongest Bragg peak is over half a perfect crystal's. Glassy ones have 0.15 to 0.4 of it, and some lie between.", "The hybrid's gaps of these glasses can miss those of real films by about 2 eV either way. Silica's is 9.9 eV against a measured 8.9 (Afanas'ev and Stesmans, 2000).", "The quick quench leaves defects in some films, such as molecules of water, or silicon with under four anions."], "this_stack": {"electron_barrier_ev": 1.024, "hole_barrier_ev": 3.07, "r2scan_gap_at_one_k_point_ev": 2.128}, "mean_of_all_stacks": {"electron_barrier_ev": 1.301, "hole_barrier_ev": 2.797, "percent_with_a_gap": 100.0}, "partly_crystallised": false, "strongest_bragg_peak_of_the_cations": 0.252, "closest_pair_across_without_hydrogen": {"atoms": "S–O", "angstrom": 2.85}, "hydrogens_on_no_anion": 0, "oxygens_with_two_or_more_hydrogens": 1, "silicons_with_under_four_anions": 0, "quench_ps": 13.8, "structure_from_learned_potential": {"lattice_angstrom": [[11.0, 0.0, 0.0], [-5.5, 9.526, 0.0], [0.0, 0.0, 27.101]], "sites_fractional": [["Mo", 0.1651, 0.6657, 0.0605], ["S", 0.8313, 0.3314, 0.003], ["S", 0.8318, 0.3331, 0.1175], ["Mo", 0.3319, 0.999, 0.0605], ["S", 0.9984, 0.6658, 0.0027], ["S", 0.9964, 0.6668, 0.1165], ["Mo", 0.1647, 0.165, 0.0606], ["S", 0.83, 0.8305, 0.0043], ["S", 0.8312, 0.8317, 0.1183], ["Mo", 0.3312, 0.4979, 0.0606], ["S", 0.9973, 0.1638, 0.0035], ["S", 0.9985, 0.1661, 0.1181], ["Mo", 0.4979, 0.8325, 0.061], ["S", 0.1653, 0.499, 0.0033], ["S", 0.1649, 0.4984, 0.1178], ["Mo", 0.497, 0.3308, 0.0604], ["S", 0.1656, 0.9996, 0.0031], ["S", 0.1653, 0.9991, 0.1178], ["Mo", 0.6633, 0.6642, 0.0611], ["S", 0.3301, 0.3307, 0.0034], ["S", 0.3313, 0.3314, 0.1177], ["Mo", 0.8306, 0.9984, 0.061], ["S", 0.498, 0.6661, 0.0036], ["S", 0.4969, 0.6653, 0.1183], ["Mo", 0.664, 0.1651, 0.0605], ["S", 0.3324, 0.8327, 0.0033], ["S", 0.331, 0.8326, 0.1182], ["Mo", 0.8306, 0.4985, 0.06], ["S", 0.4978, 0.165, 0.0031], ["S", 0.498, 0.1656, 0.1179], ["Mo", 0.9983, 0.8329, 0.0602], ["S", 0.6631, 0.4983, 0.003], ["S", 0.664, 0.4974, 0.1178], ["Mo", 0.9985, 0.3318, 0.0604], ["S", 0.6644, 0.9983, 0.0036], ["S", 0.6642, 0.9997, 0.1183], ["O", 0.2492, 0.9317, 0.459], ["Ta", 0.9704, 0.7136, 0.7947], ["Si", 0.4535, 0.8575, 0.3003], ["O", 0.6148, 0.6608, 0.8782], ["O", 0.841, 0.0974, 0.7412], ["O", 0.0928, 0.2394, 0.3524], ["O", 0.7559, 0.0984, 0.6458], ["O", 0.6009, 0.335, 0.7066], ["O", 0.0133, 0.3307, 0.6246], ["O", 0.4513, 0.8036, 0.7101], ["Ta", 0.4615, 0.0969, 0.3733], ["O", 0.7932, 0.3049, 0.8771], ["Ta", 0.6925, 0.732, 0.6366], ["O", 0.1525, 0.4657, 0.2694], ["O", 0.3047, 0.205, 0.7568], ["Ta", 0.4067, 0.9914, 0.5017], ["Ta", 0.7309, 0.9263, 0.4198], ["O", 0.7688, 0.8155, 0.3761], ["O", 0.2892, 0.9111, 0.7279], ["Ta", 0.5752, 0.9472, 0.6651], ["Ta", 0.8335, 0.9256, 0.7532], ["Ta", 0.1945, 0.0174, 0.747], ["O", 0.3076, 0.358, 0.2377], ["O", 0.8669, 0.2275, 0.294], ["Ta", 0.6233, 0.6523, 0.3308], ["O", 0.8764, 0.7609, 0.7508], ["O", 0.0125, 0.5523, 0.4656], ["Ta", 0.2762, 0.382, 0.485], ["O", 0.676, 0.2594, 0.7891], ["Ta", 0.94, 0.782, 0.3261], ["Ta", 0.2595, 0.3905, 0.7471], ["Si", 0.67, 0.2482, 0.7295], ["O", 0.1682, 0.3617, 0.5435], ["O", 0.8787, 0.8049, 0.6131], ["O", 0.7904, 0.8728, 0.4801], ["O", 0.3293, 0.1507, 0.3623], ["O", 0.5076, 0.096, 0.4386], ["O", 0.0573, 0.9744, 0.3429], ["O", 0.1221, 0.9782, 0.6802], ["Ta", 0.0989, 0.7425, 0.4434], ["O", 0.3215, 0.8262, 0.5432], ["O", 0.0227, 0.0292, 0.4392], ["O", 0.9807, 0.0837, 0.6373], ["Ta", 0.37, 0.6468, 0.3984], ["O", 0.0203, 0.7393, 0.384], ["Si", 0.1632, 0.2865, 0.867], ["O", 0.8106, 0.9181, 0.905], ["Ta", 0.2518, 0.7264, 0.7134], ["Si", 0.2877, 0.8403, 0.6018], ["O", 0.8343, 0.327, 0.7088], ["O", 0.5373, 0.5601, 0.2732], ["O", 0.4379, 0.9556, 0.6253], ["O", 0.2109, 0.5097, 0.3667], ["O", 0.1683, 0.3276, 0.8102], ["O", 0.3913, 0.9243, 0.3423], ["O", 0.6251, 0.1925, 0.336], ["Si", 0.9552, 0.9258, 0.489], ["Si", 0.767, 0.7999, 0.863], ["O", 0.0985, 0.2813, 0.7119], ["O", 0.611, 0.391, 0.8556], ["Ta", 0.9387, 0.3609, 0.4503], ["Si", 0.7525, 0.1382, 0.5089], ["O", 0.0881, 0.3328, 0.4569], ["Ta", 0.0612, 0.9671, 0.6155], ["O", 0.7323, 0.8575, 0.812], ["O", 0.6774, 0.6082, 0.6894], ["O", 0.3649, 0.5633, 0.4623], ["O", 0.0773, 0.3384, 0.9008], ["Si", 0.7407, 0.3702, 0.8334], ["Ta", 0.9132, 0.2226, 0.6843], ["Ta", 0.0334, 0.2122, 0.5811], ["O", 0.8049, 0.1171, 0.4546], ["O", 0.0571, 0.5891, 0.2024], ["O", 0.2612, 0.7258, 0.4226], ["O", 0.9051, 0.3474, 0.3846], ["O", 0.0985, 0.1188, 0.877], ["O", 0.7211, 0.8598, 0.6951], ["O", 0.6009, 0.9895, 0.2805], ["O", 0.0811, 0.6655, 0.7511], ["O", 0.1356, 0.8946, 0.8055], ["O", 0.3978, 0.355, 0.5285], ["O", 0.047, 0.7641, 0.2781], ["O", 0.8802, 0.752, 0.8524], ["O", 0.4821, 0.7483, 0.3322], ["O", 0.0156, 0.0108, 0.5409], ["O", 0.2129, 0.1745, 0.5937], ["O", 0.4533, 0.4897, 0.7912], ["O", 0.3855, 0.1177, 0.5384], ["O", 0.7936, 0.3014, 0.5003], ["Si", 0.7174, 0.1157, 0.3169], ["O", 0.7642, 0.6027, 0.3355], ["O", 0.3307, 0.3741, 0.8856], ["O", 0.7362, 0.0404, 0.3642], ["O", 0.328, 0.7771, 0.2614], ["O", 0.2543, 0.5572, 0.7395], ["Ta", 0.5031, 0.4786, 0.853], ["O", 0.585, 0.0873, 0.7128], ["O", 0.4825, 0.2867, 0.6134], ["O", 0.3796, 0.4161, 0.6898], ["Ta", 0.1477, 0.1327, 0.3864], ["O", 0.9874, 0.7969, 0.484], ["O", 0.8653, 0.5191, 0.8156], ["O", 0.576, 0.5578, 0.6065], ["O", 0.4945, 0.5619, 0.3806], ["Si", 0.371, 0.2386, 0.5698], ["O", 0.995, 0.5271, 0.314], ["O", 0.8005, 0.8159, 0.2845], ["O", 0.2199, 0.7135, 0.6434], ["O", 0.5891, 0.8183, 0.6168], ["O", 0.592, 0.0302, 0.5208], ["O", 0.5422, 0.8265, 0.4273], ["O", 0.8607, 0.1394, 0.5492], ["O", 0.175, 0.8925, 0.5951], ["O", 0.2775, 0.2617, 0.4367], ["Ta", 0.1261, 0.6349, 0.2613], ["Ta", 0.0362, 0.3819, 0.3254], ["Ta", 0.5392, 0.4301, 0.6642], ["O", 0.0271, 0.0274, 0.7629], ["H", 0.2438, 0.3937, 0.2456], ["H", 0.4508, 0.4816, 0.2576], ["H", 0.7912, 0.793, 0.2498], ["H", 0.2724, 0.2718, 0.2559], ["H", 0.7753, 0.3187, 0.9108], ["H", 0.9885, 0.3255, 0.8888], ["H", 0.9072, 0.9944, 0.9026], ["H", 0.1186, 0.0627, 0.8546]]}, "structure_after_r2scan": {"lattice_angstrom": [[11.0, 0.0, 0.0], [-5.5, 9.526, 0.0], [0.0, 0.0, 27.101]], "sites_fractional": [["Mo", 0.1066, 0.6233, 0.0593], ["S", 0.7741, 0.2897, 0.0008], ["S", 0.7736, 0.2902, 0.1159], ["Mo", 0.2739, 0.9565, 0.0585], ["S", 0.941, 0.6235, 0.0008], ["S", 0.9382, 0.6224, 0.1159], ["Mo", 0.1065, 0.1223, 0.0586], ["S", 0.772, 0.7878, 0.002], ["S", 0.7736, 0.7895, 0.1168], ["Mo", 0.2732, 0.4562, 0.0591], ["S", 0.94, 0.1228, 0.0013], ["S", 0.9406, 0.1233, 0.1164], ["Mo", 0.4405, 0.79, 0.0587], ["S", 0.1077, 0.4582, 0.0018], ["S", 0.1068, 0.4563, 0.1168], ["Mo", 0.44, 0.2892, 0.0585], ["S", 0.1066, 0.9559, 0.0009], ["S", 0.1071, 0.9559, 0.1163], ["Mo", 0.6062, 0.6223, 0.0592], ["S", 0.2726, 0.2894, 0.0014], ["S", 0.2731, 0.2882, 0.1162], ["Mo", 0.7734, 0.9561, 0.0589], ["S", 0.44, 0.6225, 0.0014], ["S", 0.4399, 0.6234, 0.1167], ["Mo", 0.6069, 0.1227, 0.0584], ["S", 0.2734, 0.7893, 0.0012], ["S", 0.2743, 0.7907, 0.1163], ["Mo", 0.7732, 0.4567, 0.0581], ["S", 0.4403, 0.1229, 0.0007], ["S", 0.4407, 0.123, 0.1161], ["Mo", 0.9399, 0.7892, 0.0587], ["S", 0.6059, 0.4568, 0.0007], ["S", 0.6067, 0.4553, 0.1163], ["Mo", 0.9411, 0.2902, 0.0587], ["S", 0.6073, 0.9558, 0.0009], ["S", 0.6069, 0.9568, 0.1164], ["O", 0.3014, 0.967, 0.4439], ["Ta", 0.9806, 0.7104, 0.7914], ["Si", 0.471, 0.873, 0.3063], ["O", 0.6291, 0.6638, 0.8782], ["O", 0.8489, 0.0965, 0.7412], ["O", 0.1118, 0.2636, 0.3529], ["O", 0.7694, 0.1045, 0.6452], ["O", 0.6178, 0.3458, 0.7071], ["O", 0.0288, 0.3438, 0.6279], ["O", 0.4644, 0.8103, 0.7072], ["Ta", 0.4604, 0.0967, 0.3848], ["O", 0.8115, 0.3112, 0.8754], ["Ta", 0.7051, 0.7398, 0.6342], ["O", 0.1634, 0.4828, 0.2709], ["O", 0.315, 0.205, 0.7573], ["Ta", 0.4338, 0.0116, 0.5005], ["Ta", 0.7545, 0.9436, 0.4228], ["O", 0.7862, 0.8265, 0.3797], ["O", 0.2981, 0.9129, 0.7242], ["Ta", 0.588, 0.9547, 0.6627], ["Ta", 0.8446, 0.925, 0.7522], ["Ta", 0.2043, 0.0185, 0.7465], ["O", 0.3401, 0.4178, 0.2267], ["O", 0.873, 0.2516, 0.2986], ["Ta", 0.6421, 0.6639, 0.3343], ["O", 0.8896, 0.7623, 0.7476], ["O", 0.0206, 0.5772, 0.4676], ["Ta", 0.2949, 0.402, 0.4881], ["O", 0.6818, 0.2548, 0.7887], ["Ta", 0.958, 0.7981, 0.3289], ["Ta", 0.2752, 0.3972, 0.7477], ["Si", 0.6808, 0.252, 0.729], ["O", 0.1946, 0.3837, 0.5489], ["O", 0.8922, 0.8183, 0.6102], ["O", 0.815, 0.8846, 0.4826], ["O", 0.3437, 0.1659, 0.366], ["O", 0.5513, 0.1377, 0.4464], ["O", 0.0673, 0.9915, 0.3457], ["O", 0.1279, 0.9812, 0.6804], ["Ta", 0.129, 0.7663, 0.4447], ["O", 0.3269, 0.8378, 0.5385], ["O", 0.036, 0.0546, 0.4396], ["O", 0.9974, 0.0976, 0.6386], ["Ta", 0.3925, 0.6622, 0.4008], ["O", 0.0489, 0.7612, 0.3861], ["Si", 0.1781, 0.2889, 0.8671], ["O", 0.8344, 0.9214, 0.9028], ["Ta", 0.2643, 0.7305, 0.7094], ["Si", 0.2997, 0.8487, 0.5984], ["O", 0.8456, 0.3281, 0.7099], ["O", 0.5549, 0.5665, 0.2781], ["O", 0.4519, 0.9622, 0.6212], ["O", 0.2318, 0.5344, 0.3683], ["O", 0.1843, 0.3354, 0.8105], ["O", 0.406, 0.9268, 0.3511], ["O", 0.6263, 0.1903, 0.3472], ["Si", 0.9826, 0.954, 0.49], ["Si", 0.7811, 0.8001, 0.8618], ["O", 0.1106, 0.2851, 0.714], ["O", 0.6243, 0.3931, 0.8546], ["Ta", 0.9541, 0.3862, 0.4545], ["Si", 0.7705, 0.1572, 0.5119], ["O", 0.1069, 0.3648, 0.4633], ["Ta", 0.0754, 0.9792, 0.6152], ["O", 0.7437, 0.8569, 0.8107], ["O", 0.6851, 0.617, 0.6886], ["O", 0.3931, 0.5824, 0.4655], ["O", 0.0869, 0.3344, 0.9005], ["Si", 0.751, 0.3694, 0.8322], ["Ta", 0.9267, 0.2254, 0.6857], ["Ta", 0.0543, 0.2311, 0.5833], ["O", 0.8211, 0.1319, 0.4583], ["O", 0.0834, 0.6242, 0.2034], ["O", 0.2825, 0.7341, 0.4317], ["O", 0.9257, 0.3698, 0.3885], ["O", 0.115, 0.1208, 0.8753], ["O", 0.7357, 0.8674, 0.6924], ["O", 0.6162, 0.0066, 0.2867], ["O", 0.0921, 0.6661, 0.7463], ["O", 0.1462, 0.8911, 0.8032], ["O", 0.4145, 0.3651, 0.5294], ["O", 0.0679, 0.7878, 0.2809], ["O", 0.8897, 0.7475, 0.8487], ["O", 0.5047, 0.7621, 0.3353], ["O", 0.0379, 0.0389, 0.5421], ["O", 0.2321, 0.1869, 0.5967], ["O", 0.4657, 0.492, 0.7914], ["O", 0.3908, 0.1226, 0.5376], ["O", 0.808, 0.3192, 0.504], ["Si", 0.7291, 0.1326, 0.3237], ["O", 0.7856, 0.6174, 0.3398], ["O", 0.345, 0.3761, 0.8859], ["O", 0.7686, 0.0586, 0.3669], ["O", 0.3479, 0.7952, 0.2663], ["O", 0.2711, 0.563, 0.7374], ["Ta", 0.5167, 0.4813, 0.8534], ["O", 0.5923, 0.093, 0.7097], ["O", 0.5017, 0.2929, 0.6129], ["O", 0.3899, 0.4151, 0.689], ["Ta", 0.1648, 0.1546, 0.3864], ["O", 0.043, 0.8453, 0.4864], ["O", 0.8745, 0.5144, 0.8106], ["O", 0.5917, 0.5629, 0.6052], ["O", 0.5128, 0.5751, 0.3845], ["Si", 0.3868, 0.2479, 0.5704], ["O", 0.0132, 0.5508, 0.3167], ["O", 0.8147, 0.8268, 0.2877], ["O", 0.2344, 0.7187, 0.6388], ["O", 0.5987, 0.8221, 0.6146], ["O", 0.6104, 0.0473, 0.5265], ["O", 0.565, 0.849, 0.43], ["O", 0.8818, 0.162, 0.5515], ["O", 0.1879, 0.9032, 0.5953], ["O", 0.2866, 0.2801, 0.439], ["Ta", 0.1462, 0.6578, 0.2629], ["Ta", 0.0477, 0.4019, 0.3272], ["Ta", 0.5532, 0.4365, 0.6639], ["O", 0.0363, 0.028, 0.7638], ["H", 0.2668, 0.434, 0.2408], ["H", 0.4704, 0.506, 0.2563], ["H", 0.8054, 0.8076, 0.2527], ["H", 0.3044, 0.3182, 0.2281], ["H", 0.7768, 0.2996, 0.9089], ["H", 0.0004, 0.326, 0.8879], ["H", 0.9311, 0.9974, 0.8996], ["H", 0.1407, 0.0664, 0.8543]]}, "definitions": "The barrier for holes is the channel's valence edge less the insulator's, and that for electrons is the insulator's conduction edge less the channel's. By our own rule, the glass's valence edge passes over one filled level for every 20 anions, which in oxides usually puts it 0.2 to 0.7 eV under the highest, and with nitrogen can put it further. Its conduction edge passes over up to as many empty levels that are spread over fewer than ten atoms.", "run_times": ["r²SCAN and HSE06 on the channel in our DFT code, 2 runs (3 to 12 atoms): 8 to 30 s each on 16 vCPUs (AMD EPYC, Intel Xeon).", "melt, quench and vibrations of the glass with PET-MAD, 6 runs (104 atoms): 1,249 to 1,874 s each on 4 vCPUs (AMD EPYC, Intel Xeon).", "r²SCAN relaxation of the glass in our DFT code, 6 runs (104 atoms): 142 to 403 s each on 16 vCPUs (AMD EPYC, Intel Xeon).", "levels of the glass in our DFT code, once with HSE06 and twice with dielectric-dependent PBE0, 6 runs (104 atoms): 232 to 567 s each on 16 vCPUs (AMD EPYC, Intel Xeon).", "melt and quench of the film with PET-MAD, 16 runs (126 atoms): 1,244 to 2,056 s each on 4 vCPUs (AMD EPYC, Intel Xeon).", "relaxation of the sheet on the film with PET-MAD and D3, 16 runs (162 atoms): 260 to 736 s each on 4 vCPUs (AMD EPYC, Intel Xeon).", "r²SCAN+rVV10 relaxation of the stack in our DFT code, 16 runs (162 atoms): 72 to 241 s each on 16 vCPUs (AMD EPYC, Intel Xeon)."]}